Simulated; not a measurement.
{"formula": "LaSc2Au4Al", "space_group": "R-3m", "property": "optical response and colour of a metal", "method": {"name": "r²SCAN", "program": "dft", "known_error": "In our tests on 21 metals, its reflectance near 633 nm missed the measured one by 4 percentage points in the median, but by 19 to 28 in copper, TiN and AuAl₂, and in an earlier test by 38 in VN."}, "notes": ["The spectrum is that of independent particles, without local fields or spin–orbit coupling. The free electrons' damping isn't calculated, but taken as 0.1 eV. The transitions between bands are smeared by 0.1 eV, and their lifetimes, which would smooth peaks and dips, are left out.", "A reflectance is a flat surface's at normal incidence, and the colour is that of its mirror reflection in daylight. They and ε are means over polarisations. The film is free-standing and has that mean ε, and the sunlight is AM1.5G. The sphere is far smaller than the wavelength, and a value for a range is a mean over photon energy.", "r²SCAN puts the filled d bands of Au too high, so any transitions from them begin too low, in a true metal by some tenths of an eV. r²SCAN misplaces the f levels of La, so the transitions from or to them are unreliable.", "The lowest plasmon is taken as the first energy at which ε₁ rises through zero with an ε₂ under 2, or under 5 if that zero is sharp. The strongest peak of energy loss can lie far higher. Over 8 eV ε₁ often grazes zero, so the plasmon can be many eV wide, and another zero could have counted. Its energy hasn't been tested against measurement."], "structure": {"cell": {"a": 4.639, "c": 27.278}, "sites": [["La", "3a", 0, 0, 0], ["Sc", "6c", 0, 0, 0.2337], ["Au", "6c", 0, 0, 0.1258], ["Au", "6c", 0, 0, 0.4014], ["Al", "3b", 0, 0, 0.5]], "relaxed_in": "r²SCAN", "starting_structure": "a calculated one from the Alexandria database"}, "values": {"unscreened_plasma_energy_of_free_electrons_eV": 2.53, "least_unscreened_plasma_energy_over_polarisations_eV": 2.38, "polarisation_of_plasmon_and_onset": "none, as they are those of the mean ε", "lowest_plasmon_eV": 12.41, "interband_onset_eV": null, "reflectance_percent": {"450 nm": 44, "550 nm": 55, "633 nm": 64, "650 nm": 65}, "permittivity_at_633_nm": {"ε1": -9.3, "ε2": 13}, "interband_ε2": {"0.5 eV": 71, "0.75 eV": 52, "1 eV": 50, "1.25 eV": 48, "1.5 eV": 31, "2 eV": 12, "3 eV": 8.4, "5 eV": 7.2}, "plasmonic_quality_−ε1/ε2_at_633_nm": 0.73, "colour_CIELAB": {"L*": 79, "a*": 4, "b*": 12, "C*": 13}, "sunlight_absorbed_by_an_opaque_piece_percent": 39, "daylight_through_a_10_nm_film_percent": 38, "width_of_hyperbolic_range_eV": 0.0, "absorption_of_a_small_sphere_in_water_um2_per_um3": {"400 to 700 nm": 25, "700 to 1350 nm": 3.9}, "mean_interband_ε2_from_800_to_2500_nm": 49}, "ground_state": {"method": "r²SCAN", "program": "dft", "energy_above_hull_meV_per_atom": 83, "magnetic_order": "none"}, "notes_on_the_results": {"notes": ["The free electrons' plasma energy is 2.53 eV (2.6 across c and 2.4 along c). The mean ε₁ first rises through zero at 0.24 eV, but with an ε₂ of 112 that is too damped to count as a plasmon. The lowest zero that is sharp, or has little loss, is the plasmon at 12.41 eV.", "Up to 8 eV, the mean ε₂ of the transitions between bands has local peaks of 10 at 4.7 eV and 8.5 at 5.8 eV. It is already over 1 at 0.3 eV, the lowest energy that is looked at, so no onset is given. A clear window, in which it stays under 1 just above the plasmon, is looked for only where the plasmon lies under 5 eV.", "At 633 nm, by axis, ε is −5.7 + 13i across c and −16 + 12i along c. Depending on the polarisation, it reflects 57% across c and 77% along c, a contrast of 20 points.", "The absorption of a small sphere of it in water has no strong, clear peak between 0.5 and 5 eV, but rises to 65 μm² per μm³ by 5 eV. The sphere's plasmon needs ε₁ near −3.5 and a small ε₂.", "From 2.61 eV to 2.75 eV, ε₁ is negative for one polarisation and positive for another, and that is the widest of several such stretches. But to count as hyperbolic it has to be larger in size than ε₂ in both, and no such range is 0.05 eV wide. Within that stretch it comes nearest at 2.68 eV, where ε is 0.20 + 10i across c and −3.4 + 6.6i along c."]}, "run_times": {"this_property": ["r²SCAN single point with independent-particle optics (8 atoms, 432 k-points, 128 bands, k·p interpolation between the k-points): 56 s on 4 vCPUs (AMD EPYC)."]}}